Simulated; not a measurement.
{"formula": "C4H11AuBIN2", "space_group": "P-1", "property": "refractive index and optical absorption", "method": {"name": "r²SCAN+rVV10 by independent particles, moved to HSE06's gap, without excitons, local fields, phonons or spin–orbit coupling", "program": "dft", "known_error": "In our tests on 54 crystals with direct gaps over 1.2 eV, it missed the refractive index measured below the gap by 3% on average, while Abbe numbers were about a quarter too high, and absorption near the edge was often only half the measured."}, "notes": ["Local fields would lower the index and the absorption most for light polarised perpendicular to its chains. If p, d or f levels of Au and I form a band edge, spin–orbit coupling mixes them, which can shrink the spread between polarisations.", "The onsets share the error of HSE06's gap. In our tests on 150 semiconductors to which it gave 1 to 4 eV, HSE06 missed the measured gap by 0.3 eV on average, and was up to about 1 eV too narrow in ionic ones.", "Coordinates of k are in the reciprocal axes of the conventional cell.", "The remaining notes are on the crystal's structure and ground state.", "In our tests on compounds of Rh, Ir, Pd, Pt or Au with oxygen or a halogen, the gap in r²SCAN+rVV10 was typically 30 to 50% narrower than HSE06's, which may itself be too wide.", "With spin–orbit coupling a gap in r²SCAN+rVV10 is usually too narrow, so it needn't be nearer the real one than the gap without."], "caution": "Some of these results are doubtful; see the notes after them.", "structure": {"cell": {"a": 6.022, "b": 9.093, "c": 9.406, "alpha": 113.93, "beta": 91.53, "gamma": 102.83}, "sites": [["N", "2i", 0.0576, 0.3836, 0.1725], ["N", "2i", 0.1373, 0.3821, 0.7014], ["H", "2i", 0.0469, 0.8536, 0.4658], ["H", "2i", 0.0287, 0.1551, 0.7222], ["H", "2i", 0.0952, 0.3794, 0.4776], ["H", "2i", 0.1606, 0.6262, 0.1565], ["H", "2i", 0.2331, 0.6279, 0.3677], ["H", "2i", 0.2439, 0.1602, 0.5959], ["H", "2i", 0.2504, 0.4142, 0.9278], ["H", "2i", 0.2593, 0.5731, 0.6275], ["H", "2i", 0.3605, 0.5893, 0.8862], ["H", "2i", 0.3821, 0.3993, 0.5486], ["H", "2i", 0.469, 0.4085, 0.8025], ["Au", "1a", 0, 0, 0], ["Au", "1d", 0.5, 0, 0], ["B", "2i", 0.0982, 0.5711, 0.2499], ["C", "2i", 0.0399, 0.2418, 0.1092], ["C", "2i", 0.0877, 0.1974, 0.6336], ["C", "2i", 0.2247, 0.438, 0.5804], ["C", "2i", 0.3177, 0.4538, 0.8393], ["I", "2i", 0.4869, 0.9433, 0.7073]], "relaxed_in": "r²SCAN+rVV10", "starting_structure": "a measured one from the Crystallography Open Database"}, "values": {"refractive_index_at_long_wavelengths": 1.89, "electronic_permittivity": 3.57, "refractive_index_at_589_nm": 2.04, "refractive_index_at_589_nm_by_polarisation": {"at 16° from b": 1.86, "nearly perpendicular to the ab plane": 1.97, "along a": 2.26}, "birefringence_at_long_wavelengths": 0.142, "birefringence_at_589_nm": 0.398, "abbe_number": null, "onset_of_direct_absorption_at_1_per_μm_eV": 2.61, "onset_above_band_gap_eV": 0.05, "onset_of_direct_absorption_at_10_per_μm_eV": 2.64, "direct_absorption_at_589_nm_per_μm": 0, "efficiency_of_an_ideal_solar_cell_0.5_μm_thick_by_direct_absorption_percent": 10.3}, "ground_state": {"method": "r²SCAN+rVV10", "program": "dft", "energy_above_hull_meV_per_atom": 248, "magnetic_order": "none"}, "notes_on_the_results": {"notes": ["Every transition is moved up by 0.64 eV, which makes the least direct gap 2.61 eV, as in HSE06. The band gap in HSE06 is 2.56 eV, and without phonons nothing is absorbed between the two.", "The transition across r²SCAN+rVV10's least direct gap, at the zone-boundary point k = (0, 0.5, −0.5), is allowed: its Kane energy 2|p|²/m is 2.46 eV, as a mean over polarisations.", "Some polarisation reaches 1 per μm at 2.61 eV, and at 3.82 eV all of them do, a spread of 1.21 eV. The first polarisation lies along a and the last nearly perpendicular to the ac plane, 88° apart.", "Up to 10 eV, the mean ε₂, smoothed by 0.1 eV, has peaks of 2.8 at 2.8 eV, 0.96 at 3.9 eV, 1.9 at 5.0 eV and 4.1 at 6.0 eV.", "The mean index rises by 0.3839 from 656 to 486 nm, for an Abbe number of 2.7, which doesn't count, since the crystal absorbs at or near those wavelengths.", "Sunlight (AM1.5G) offers 5.5 mA/cm² above the band gap of 2.56 eV, of which a film 500 nm thick on a mirror, with no reflection at its front, absorbs 5.0 by direct transitions. With only the radiative loss of a perfect absorber with that gap, a film's efficiency would be 10.3%.", "Spin–orbit coupling, which is left out, narrows the least direct gap by 0.19 eV, and may move the onsets by as much."]}, "run_times": {"this_property": ["HSE06 single point with band energies (40 atoms, 24 k-points, bands at 3 k-points): 24 s on 32 vCPUs (AMD EPYC).", "r²SCAN+rVV10 single point with independent-particle optics (40 atoms, 45 k-points, 181 bands, k·p interpolation between the k-points): 42 s on 16 vCPUs (AMD EPYC).", "r²SCAN+rVV10 single point with independent-particle optics (40 atoms, 45 k-points, 1 k-point for the optics, 54 empty bands): 23 s on 16 vCPUs (AMD EPYC).", "Together these used 30 vCPU-minutes."]}}